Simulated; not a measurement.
{"formula": "Lu2Mo3O12", "space_group": "Pbcn", "property": "point defect", "of": {"defect": "Nb on Mo's site", "site": ["Mo", "8d", 0.1439, 0.3939, 0.383]}, "method": {"name": "HSE06 supercell at one k-point, with the atoms held where r²SCAN left them after a search in PBEsol, and corrected for its size", "program": "VASP 6.6.1, with our DFT code for the band gap and the permittivities, and pydefect 0.10.1 for the correction", "known_error": "Only two deep acceptors' levels were checked, which were 0.06 and 0.13 eV deeper than measured; it binds localised holes less deeply than our study in r²SCAN, by up to 2 eV in the widest gaps."}, "notes": ["VASP then ran HSE06 on five of the defect's structures and on the perfect cell, with the atoms held. Those are the states that were stable in r²SCAN or might become so, with any other spin that lay lowest in PBEsol but that neither of the two could hold, and the hybrid hasn't tested any other charge. The valence-band top is the perfect cell's highest level, moved by r²SCAN's step from its k-point to the true top, and the gap of 5.5 eV is HSE06's by our DFT code.", "Where Nb has a partly filled d or f shell, its levels are less sure, since its structures and spins come from semilocal functionals, and a hybrid too can misplace such a shell.", "This Nb has no valence electron left to give once the defect's charge is −1, so at +1 the further holes are on the host's atoms. Only the nearest neighbours are listed, so longer bonds may be left out.", "In such a compound of Mo, HSE06's gap may be too wide as well as too narrow, and the levels' depths err with it.", "The remaining notes are on the crystal's structure and ground state.", "In a wide-gap oxide of Ti, V, Nb, Ta, Mo or W, the gap in r²SCAN is typically 0 to 15% below the measured edge of absorption, by our tests."], "caution": "Some of these results are doubtful; see the notes after them.", "structure": {"cell": {"a": 13.753, "b": 9.877, "c": 9.982}, "sites": [["Lu", "8d", 0.1183, 0.2492, 0.0338], ["Mo", "4c", 0, 0.974, 0.25], ["Mo", "8d", 0.1439, 0.3939, 0.383], ["O", "8d", 0.0312, 0.3221, 0.4268], ["O", "8d", 0.0602, 0.1286, 0.8682], ["O", "8d", 0.0858, 0.0778, 0.1684], ["O", "8d", 0.1399, 0.4298, 0.9102], ["O", "8d", 0.1668, 0.3616, 0.2122], ["O", "8d", 0.2364, 0.3216, 0.4826]], "relaxed_in": "r²SCAN", "starting_structure": "a calculated one from the Materials Project"}, "values": {"host_band_gap_eV": 5.49, "stable_charges": [2, 1, -1], "transition_levels": [{"charges": "+2/+1", "above_valence_band_eV": 1.22, "below_conduction_band_eV": 4.26}, {"charges": "+1/-1", "above_valence_band_eV": 1.7, "below_conduction_band_eV": 3.78}]}, "ground_state": {"method": "r²SCAN", "program": "our DFT code", "energy_above_hull_meV_per_atom": 0, "magnetic_order": "none"}, "notes_on_the_results": {"notes": ["Charges from +3 to −1 were calculated, in a supercell of 68 atoms whose images lie 9.9 Å apart. There, at one mean-value k-point, away from Γ, VASP relaxed 24 defect structures with PBEsol, and then, with r²SCAN, the best at each charge that the defect held. A relaxation stops, often at its first step in the second functional, once it is predicted to gain under 4 meV more in the first or 8 meV in the second, and that gain is counted. One that runs out of steps may have up to 50 meV left. The size correction (after Kumagai and Oba) uses a static permittivity of 6.7 to 7.3 by axis. Of two sites it is on the one that is lowest at a charge of −1, by 0.06 eV in PBEsol. Its other charges were started only there, and on another site its levels may differ.", "As the Fermi level rises through the gap, the defect's charge goes from +2 to +1, then −1. (+2/+1) lies 1.22 eV above the valence-band top and 4.26 eV below the conduction-band bottom. (+1/−1) lies 1.70 eV above the valence-band top and 3.78 eV below the conduction-band bottom. It takes more than one electron at once (negative U), and there the charge 0 lies 0.23 eV higher.", "Counting from the valence-band top, the study from r²SCAN's energies, in the same gap, has (+2/+1) at 1.13 eV; (+1/0) unsettled at 1.17 eV; (0/−1) at 2.03 eV. That study's energy at a charge of 0 isn't plain r²SCAN's, whose self-interaction tends to spread a carrier. The trapped hole's energy is taken from its orbital, as calculated in the same structure without that carrier.", "At a charge of −1, it has 4 O at 1.86 Å, where Mo had 4 O at 1.76 Å. At a charge of +1, it has 5 O at 1.81 to 2.11 Å, where Mo had 4 O at 1.76 Å, and lies 1.2 Å off the site, and one O atom has moved 2.4 Å off its site, and two O have formed a bond of 1.55 Å. At a charge of +2, with one unpaired electron and 93% of the atoms' spin on two O, it has 5 O at 1.78 to 2.17 Å, where Mo had 4 O at 1.76 Å, and lies 1.3 Å off the site, and one O atom has moved 2.4 Å off its site, and two O have formed a bond of 1.36 Å.", "At a charge of 0, HSE06 leaves a force of 1.0 eV/Å, net of any in the perfect cell, on an atom of a localised state that misses being stable by 0.23 eV, so that state might gain up to some tenths of an eV by relaxing. With self-interaction taken out, the study in r²SCAN traps a hole 2.03 eV from the valence-band top, at a charge of 0. Methods can differ by half an eV or more on such a carrier, even on one structure."]}, "run_times": {"this_property": ["Our DFT code, r²SCAN single point (68 atoms, 8 k-points): 43 s on 4 vCPUs (Intel Xeon 6975P-C).", "Our DFT code, HSE06 single point with band energies (68 atoms, 4 k-points, bands at 4 k-points): 17 min on 32 vCPUs (AMD EPYC).", "Our DFT code, r²SCAN single point with band energies (68 atoms, 3×3×3 k-mesh, bands at 4 k-points): 2.1 min on 4 vCPUs (Intel Xeon Platinum 8259CL).", "Our DFT code, r²SCAN DFPT Γ-point phonons, permittivity and Born charges with their ground state (68 atoms, 8 k-points, further k-points of its own for the field's response): 8.0 min on 16 vCPUs (AMD EPYC).", "pydefect, finite-size charge corrections, 37 runs: 2 to 5 s each on 4 vCPUs, summing to 96 s.", "Its runs, timed or not, include those on the perfect crystal, and the semilocal search for the defect's structures."]}}